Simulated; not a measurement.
{"formula": "TlInTe2", "space_group": "I4/mcm", "property": "the band gap in the modified Becke–Johnson potential, a semilocal stand-in for a hybrid", "method": {"name": "the mBJ potential, starting from the crystal as relaxed in r²SCAN+rVV10", "program": "VASP 6.6.1", "run_in": "mBJ", "in_general": "Tran and Blaha's potential (2009) is made for gaps. It is self-consistent on the ground state's structure and magnetic order, without spin–orbit coupling. In our tests against measured gaps, it erred by 0.2 eV without bias for 29 common s–p semiconductors, where r²SCAN was 0.55 too low. mBJ averaged 0.7 too low for wide-gap insulators, 0.4 for empty d shells and 1.3 for copper(I). Open d shells can be far off. VASP gives the potential and its levels, and our own scripts find the band edges.", "caveats": ["The authors of mBJ fitted its two parameters to the measured band gaps of 23 solids, and this crystal may have been among them."]}, "structure": {"cell": {"a": 8.525, "c": 7.22}, "sites": [["Tl", "4a", 0, 0, 0.25], ["In", "4b", 0, 0.5, 0.25], ["Te", "8h", 0.1803, 0.6803, 0]], "relaxed_in": "r²SCAN+rVV10", "starting_structure": "a measured one from the Crystallography Open Database"}, "values": {"band_gap_in_mBJ_in_eV": 0.79, "excess_of_the_least_direct_gap_over_the_band_gap_in_mBJ_in_eV": 0.3}, "notes_on_the_results": {"notes": ["Band gap in mBJ, by VASP, on the structure that r²SCAN+rVV10 gave: 0.79 eV, indirect, from the zone-boundary point k = (1, 0, 0) to a point near k = (0.5, 0.5, 0.25). The least direct gap is 1.09 eV, at a point near k = (1, 0, 0.1). Here k is in the reciprocal axes of the conventional cell.", "The potential's strength c, which follows from the cell's mean of |∇ρ|/ρ, is 1.20. Becke and Johnson's own potential has c = 1.", "Band gap in r²SCAN+rVV10 itself, by our DFT code in the ground state: 0.71 eV, indirect, from the zone-boundary point k = (1, 0, 0) to a point near k = (0.5, 0.5, 0.26)."]}, "run_times": {"this_calculation": ["VASP, mBJ ground state and band-edge search (8 atoms, 4×4×4 k-mesh): 3.0 min on 16 vCPUs (AMD EPYC)."]}}